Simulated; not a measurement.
{"formula": "Bi7O5F11", "space_group": "C2", "property": "formation and cohesive energy", "units": {"formation energy": "eV per atom", "cohesive energy": "eV per atom"}, "notes": ["The measured volume is a single paper's, mostly at room temperature, and other papers' can differ from it by 1 or 2%.", "These energies are for 0 K, without zero-point motion, and without spin–orbit coupling unless their method names it.", "The starting structure is a measured one from the Crystallography Open Database, with 23 atoms in the primitive cell.", "A method without structure_from relaxed the crystal itself. Its time sums all of its runs on this crystal, with any search of magnetic orders. A method with structure_from starts from that ground state, whose runs its time leaves out, and so does one with relaxed_again_from, which then relaxes the crystal by its own method. Runs on elements and free atoms, which many crystals share, are mostly left out too. Machines differ, so like runs' times can differ severalfold. K-points are counted before symmetry."], "caution": "Some of these results are doubtful; see the notes after them.", "calculated": {"the local density approximation": [{"method": "LDA", "program": "our DFT code", "notes": ["Its PAW files were made for PBE, and in tests two programs' LDA formation energies typically differed by 0.01 eV per atom, and by 0.02 in oxides."], "values": {"formation energy": -2.278}, "volume_above_measured_percent": -5.0, "vCPU_hours": 0.28, "longest_run": "Our DFT code, LDA relaxation (23 atoms, 24 k-points, 6 steps): 29 s on 4 vCPUs (AMD EPYC)"}], "GGAs": [{"method": "BLYP", "program": "our DFT code", "values": {"formation energy": -2.058}, "volume_above_measured_percent": 9.8, "vCPU_hours": 0.5, "longest_run": "Our DFT code, BLYP relaxation (23 atoms, 30 k-points, 9 steps): 41 s on 16 vCPUs (Intel Xeon)"}, {"method": "PBE", "program": "VASP 6.6.1", "values": {"formation energy": -2.031}, "volume_above_measured_percent": 5.5}, {"method": "PBE", "program": "our DFT code", "values": {"formation energy": -2.033}, "volume_above_measured_percent": 5.4, "vCPU_hours": 0.39, "longest_run": "Our DFT code, PBE relaxation (23 atoms, 24 k-points, 7 steps): 34 s on 4 vCPUs (AMD EPYC)"}, {"method": "PBEsol", "program": "our DFT code", "values": {"formation energy": -2.067}, "volume_above_measured_percent": -0.4, "vCPU_hours": 0.3, "longest_run": "Our DFT code, PBEsol relaxation (23 atoms, 24 k-points, 6 steps): 28 s on 4 vCPUs (AMD EPYC)"}, {"method": "PBEsol", "program": "VASP 6.6.1", "values": {"formation energy": -2.065}, "volume_above_measured_percent": -0.4}, {"method": "revPBE", "program": "our DFT code", "values": {"formation energy": -1.909}, "volume_above_measured_percent": 10.7, "vCPU_hours": 0.48, "longest_run": "Our DFT code, revPBE relaxation (23 atoms, 24 k-points, 10 steps): 44 s on 4 vCPUs (AMD EPYC)"}, {"method": "RPBE", "program": "our DFT code", "values": {"formation energy": -1.917}, "volume_above_measured_percent": 13.0, "vCPU_hours": 0.45, "longest_run": "Our DFT code, RPBE relaxation (23 atoms, 24 k-points, 10 steps): 38 s on 4 vCPUs (AMD EPYC)"}], "GGAs with dispersion forces": [{"method": "BEEF-vdW", "program": "VASP 6.6.1", "caution": "Some of these results are doubtful; see the notes after them.", "values": {"formation energy": -2.136}, "volume_above_measured_percent": 7.8}, {"method": "optB86b-vdW", "program": "VASP 6.6.1", "values": {"formation energy": -2.172}, "volume_above_measured_percent": 0.7}, {"method": "optB88-vdW", "program": "VASP 6.6.1", "values": {"formation energy": -2.22}, "volume_above_measured_percent": 1.6}, {"method": "PBE+D3", "program": "our DFT code", "values": {"formation energy": -2.086}, "volume_above_measured_percent": 1.7, "vCPU_hours": 0.4, "longest_run": "Our DFT code, PBE+D3 single point with band energies (23 atoms, 30 k-points, bands at 79 k-points): 34 s on 16 vCPUs (Intel Xeon)"}, {"method": "rev-vdW-DF2", "program": "VASP 6.6.1", "values": {"formation energy": -2.153}, "volume_above_measured_percent": 1.3}, {"method": "revPBE+D3", "program": "our DFT code", "values": {"formation energy": -2.014}, "volume_above_measured_percent": 2.4, "vCPU_hours": 0.4, "longest_run": "Our DFT code, revPBE+D3 single point (23 atoms, 108 k-points): 31 s on 4 vCPUs (AMD EPYC)"}, {"method": "rVV10", "program": "VASP 6.6.1", "values": {"formation energy": -2.203}, "volume_above_measured_percent": 3.0}, {"method": "vdW-DF-cx", "program": "VASP 6.6.1", "values": {"formation energy": -2.11}, "volume_above_measured_percent": -0.2}, {"method": "vdW-DF2", "program": "VASP 6.6.1", "values": {"formation energy": -2.255}, "volume_above_measured_percent": 8.9}, {"method": "vdW-DF3-opt2", "program": "VASP 6.6.1", "values": {"formation energy": -2.184}, "volume_above_measured_percent": 0.6}], "meta-GGAs": [{"method": "LAK", "program": "VASP 6.6.1", "values": {"formation energy": -2.289}, "volume_above_measured_percent": 3.3}, {"method": "MS2", "program": "VASP 6.6.1", "values": {"formation energy": -1.994}, "volume_above_measured_percent": -0.2}, {"method": "revTPSS", "program": "VASP 6.6.1", "notes": ["In our tests this functional took one or more elements, which it isn't run on, to energies that seem too low by over 0.1 eV per atom. A compound could do the same."], "values": {"formation energy": -2.036}, "volume_above_measured_percent": 0.9}, {"method": "r²SCAN", "program": "our DFT code", "values": {"formation energy": -2.198, "cohesive energy": 3.93}, "volume_above_measured_percent": 0.3, "vCPU_hours": 0.44, "longest_run": "Our DFT code, r²SCAN single point (23 atoms, 30 k-points, spin-polarised): 36 s on 4 vCPUs (AMD EPYC)"}, {"method": "r²SCAN", "program": "VASP 6.6.1", "values": {"formation energy": -2.202, "cohesive energy": 3.9}, "volume_above_measured_percent": 0.4}, {"method": "r²SCAN", "program": "ABINIT 10.8.3", "notes": ["With this program's PAW files, the formation energies of some oxides, nitrides and fluorides lay 0.04 to 0.07 eV per atom from another program's in tests."], "values": {"formation energy": -2.193}, "volume_above_measured_percent": 0.3}, {"method": "r²SCAN+D3", "program": "our DFT code", "values": {"formation energy": -2.228}, "volume_above_measured_percent": -1.3, "vCPU_hours": 0.46, "longest_run": "Our DFT code, r²SCAN+D3 single point with band energies (23 atoms, 30 k-points, bands at 79 k-points): 28 s on 16 vCPUs (AMD EPYC)"}, {"method": "r²SCAN+D4", "program": "our DFT code", "values": {"formation energy": -2.237}, "volume_above_measured_percent": -1.0, "vCPU_hours": 0.48, "longest_run": "Our DFT code, r²SCAN+D4 single point (23 atoms, 30 k-points, spin-polarised): 31 s on 4 vCPUs (AMD EPYC)"}, {"method": "r²SCAN+rVV10", "program": "our DFT code", "values": {"formation energy": -2.255, "cohesive energy": 4.07}, "volume_above_measured_percent": -2.0, "vCPU_hours": 0.6, "longest_run": "Our DFT code, r²SCAN+rVV10 single point (23 atoms, 30 k-points, spin-polarised): 27 s on 16 vCPUs (Intel Xeon)"}, {"method": "SCAN", "program": "VASP 6.6.1", "values": {"formation energy": -2.072}, "volume_above_measured_percent": -0.5}, {"method": "r²SCAN+rVV10, corrected for spin–orbit coupling", "program": "our DFT code", "structure_from": "r²SCAN+rVV10", "spin_orbit_shift_from": {"formation energy": "r²SCAN+rVV10+SOC in our DFT code"}, "values": {"formation energy": -2.099}, "vCPU_hours": 0.21, "longest_run": "Our DFT code, r²SCAN+rVV10+SOC single point with band energies (23 atoms, 24 k-points, bands at 12 k-points): 24 s on 16 vCPUs (AMD EPYC)"}, {"method": "r²SCAN, corrected for spin–orbit coupling", "program": "our DFT code", "structure_from": "r²SCAN", "spin_orbit_shift_from": {"formation energy": "r²SCAN+SOC in our DFT code"}, "values": {"formation energy": -2.04}, "vCPU_hours": 0.26, "longest_run": "Our DFT code, r²SCAN+SOC single point with band energies (23 atoms, 24 k-points, bands at 11 k-points): 29 s on 16 vCPUs (AMD EPYC)"}], "hybrid functionals": [{"method": "B3LYP", "program": "our DFT code", "caution": "Some of these results are doubtful; see the notes after them.", "values": {"formation energy": -2.105}, "volume_above_measured_percent": 5.8, "vCPU_hours": 1.5, "longest_run": "Our DFT code, B3LYP relaxation (23 atoms, 12 k-points, 8 steps): 2.7 min on 16 vCPUs (AMD EPYC)"}, {"method": "HSE06", "program": "our DFT code", "caution": "Some of these results are doubtful; see the notes after them.", "values": {"formation energy": -2.031}, "volume_above_measured_percent": 2.3, "vCPU_hours": 1.1, "longest_run": "Our DFT code, HSE06 relaxation (23 atoms, 12 k-points, 8 steps): 48 s on 16 vCPUs (AMD EPYC)"}, {"method": "HSE06", "program": "VASP 6.6.1", "caution": "Some of these results are doubtful; see the notes after them.", "values": {"formation energy": -2.027}, "volume_above_measured_percent": 2.3}, {"method": "HSE06+D3", "program": "our DFT code", "values": {"formation energy": -2.067}, "volume_above_measured_percent": -2.2, "vCPU_hours": 1.4, "longest_run": "Our DFT code, HSE06+D3 relaxation (23 atoms, 12 k-points, 6 steps): 2.0 min on 16 vCPUs (Intel Xeon)"}, {"method": "HSEsol", "program": "our DFT code", "values": {"formation energy": -2.067}, "volume_above_measured_percent": -2.0, "vCPU_hours": 2.9, "longest_run": "Our DFT code, HSEsol relaxation (23 atoms, 12 k-points, 7 steps): 7.3 min on 16 vCPUs (AMD EPYC)"}, {"method": "PBE0", "program": "our DFT code", "caution": "Some of these results are doubtful; see the notes after them.", "values": {"formation energy": -2.048}, "volume_above_measured_percent": 2.0, "vCPU_hours": 1.4, "longest_run": "Our DFT code, PBE0 relaxation (23 atoms, 12 k-points, 8 steps): 2.5 min on 16 vCPUs (Intel Xeon)"}, {"method": "r²SCAN0", "program": "our DFT code", "caution": "Some of these results are doubtful; see the notes after them.", "values": {"formation energy": -2.161}, "volume_above_measured_percent": -0.9, "vCPU_hours": 1.2, "longest_run": "Our DFT code, r²SCAN0 relaxation (23 atoms, 12 k-points, 6 steps): 1.9 min on 16 vCPUs (Intel Xeon)"}, {"method": "r²SCANh", "program": "our DFT code", "values": {"formation energy": -2.183}, "volume_above_measured_percent": -0.2, "vCPU_hours": 1.2, "longest_run": "Our DFT code, r²SCANh single point with band energies (23 atoms, 24 k-points, bands at 5 k-points): 1.9 min on 16 vCPUs (Intel Xeon)"}, {"method": "HSE06, corrected for spin–orbit coupling", "program": "our DFT code", "structure_from": "HSE06", "spin_orbit_shift_from": {"formation energy": "r²SCAN+SOC in our DFT code"}, "caution": "Some of these results are doubtful; see the notes after them.", "values": {"formation energy": -1.873}, "vCPU_hours": 2.3, "longest_run": "Our DFT code, HSE06+SOC single point with band energies (23 atoms, 15 k-points, bands at 4 k-points): 3.8 min on 32 vCPUs (Intel Xeon)"}]}, "without_a_value": [{"methods": ["AM05 in VASP"], "why": "It ran, and gave no value of this that we count. Its report says: Elemental O couldn't be calculated in AM05, so there is no formation energy."}, {"methods": ["r²SCAN-L in VASP"], "why": "Our set-up doesn't run it."}, {"methods": ["OFR2 in VASP"], "why": "Our set-up doesn't run it."}], "notes_on_the_results": {"notes_on_several_methods": [{"methods": ["BEEF-vdW", "B3LYP", "HSE06", "PBE0", "r²SCAN0", "HSE06, corrected for spin–orbit coupling"], "note": "Its relaxation moved far from the starting structure, so its bonding may differ from the real crystal's."}]}}